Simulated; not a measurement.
{"formula": "Ti3TaFe2", "space_group": "P4/mmm", "property": "magnetocrystalline anisotropy and orbital moments", "method": {"name": "r²SCAN with spin–orbit coupling, in the projected form, by second variation, summed by tetrahedra", "program": "dft", "known_error": "On 20 ferromagnetic metals in our tests, given their measured structures and orders, it had the measured easy direction for 16 and the anisotropy constant within a factor of two for 10, but another order can reverse its sign. r²SCAN has no unique form for spins that can tilt. On 60 random magnets with small cells, in the DFT code but with smearing, older PAW data and coarser k-meshes, the spin–orbit part in its multicollinear form, which we trust less, differed from the projected form's by a median of 21%, and had the other sign for 6. In the projected form, second variation came within 10% of self-consistent runs for 56 of the 58 of those that had both."}, "notes": ["With so heavy an element, second variation can be a third off a self-consistent result.", "The anisotropy is for 0 K, and includes the dipolar energy. We haven't tested the orbital moments against measurements.", "The remaining notes are on the crystal's structure and ground state.", "r²SCAN puts the magnetic metals Cr, Fe and Co too low in energy beside many of their compounds, so one that has been made can seem unstable, most of all where that element is among its competing phases.", "r²SCAN can give a metal moments that are too large, or that the real one lacks, and can choose the wrong order."], "caution": "The crystal's structure or ground state is in some doubt; see the notes after the results.", "values": {"anisotropy_constant_MJ_per_m3": -0.23, "anisotropy_energy_meV_per_magnetic_atom": -0.042, "easy_plane_at_right_angles_to": "c", "direction_is_clear_of_the_k_point_error": true, "orbital_moments_μB": {"spins along c": {"Ti1": -0.009, "Ti2": -0.009, "Ta": -0.008, "Fe": 0.02}, "spins along a": {"Ti1": -0.01, "Ti2": -0.023, "Ta": 0.0, "Fe": 0.024}}}, "structure": {"cell": {"a": 2.983, "c": 9.797}, "sites": [["Ti", "1a", 0, 0, 0], ["Ti", "2g", 0, 0, 0.2973], ["Ta", "1d", 0.5, 0.5, 0.5], ["Fe", "2h", 0.5, 0.5, 0.152]], "relaxed_in": "r²SCAN", "starting_structure": "a calculated one from the Alexandria database"}, "ground_state": {"method": "r²SCAN", "program": "dft", "energy_above_hull_meV_per_atom": 40, "magnetic_order": "ferrimagnetic", "kind_of_order_is_decided_in_this_method": false}, "notes_on_the_results": {"notes": ["In the calculated order, spins are opposed in all of the Fe–Ti1 pairs at 2.58 Å and in none of the Fe–Fe pairs at 2.98 Å. An element's sites are numbered as they come in the structure. The real crystal's pattern can be another.", "Spin–orbit coupling is added to the collinear state by second variation. In r²SCAN the spin moments within atomic spheres are Ti1 −0.60, Ti2 −0.36, Fe 1.18 μB. The magnetic atoms are taken to be those of Ti1 and Fe.", "The spins lie in the plane at right angles to c. Along c they cost 0.042 meV per magnetic atom more, so K = −0.233 MJ/m³, to within about 0.092 from the k-points and how they are summed.", "In meV per magnetic atom, the energy along a less that along c is made of −0.044 from spin–orbit coupling in second variation with smearing, +0.003 from removing the smearing and −0.002 from the dipolar fields between the atoms (without a sample's shape). Half the change in each element's spin–orbit energy is Ti −0.024, Ta −0.023, Fe −0.034. That splits what two elements cause together equally between them, and would add up to the first part if second order were exact. Here the shares add up to −0.081, which is far from it, so they are at best a rough guide to which element causes the anisotropy.", "Orbital moments are means over a site's atoms, projected on orthogonalised (Löwdin) atomic orbitals, in second variation, and positive where parallel to the atom's spin.", "The dipolar part is summed over the spin density of the run without spin–orbit coupling. It leaves out each atom's field on itself, taking an atom to be all the points that lie nearest to it.", "In its projected form, r²SCAN sees the spin density only along the direction that is being tested, so a tilt of the spins away from that direction has no exchange field.", "By the DFT code's own check, second variation's spin–orbit part may be off even in sign, through terms of higher order in the coupling or too coarse a k-mesh.", "The finest k-mesh has 13,122 points. The directions' energies are summed on it by tetrahedra, which have no smearing but converge more slowly with the k-mesh. The density, the spin and orbital moments and the elements' shares have a Gaussian smearing of 0.1 eV. The PAW data and the cutoff, of 561 eV, are the defaults of the DFT code.", "The remaining notes are on the crystal's structure and ground state.", "The magnetic order is undecided, since the lowest states are too close to rank with confidence."]}, "run_times": {"this_property": ["r²SCAN single point (6 atoms, 486 k-points, spin-polarised): 19 s on 4 vCPUs (Intel Xeon).", "NumPy and SciPy, dipolar sum over the spin density: 3 s on 4 vCPUs (Intel Xeon).", "r²SCAN single point with force-theorem magnetic anisotropy, continued from the converged state, 2 runs (6 atoms, 486 k-points, spin-polarised): 2.1 min (3,888-point k-mesh for the non-self-consistent bands) and 4.8 min (13,122-point k-mesh for the non-self-consistent bands) on 4 vCPUs (Intel Xeon).", "Together these used 29 vCPU-minutes."]}}